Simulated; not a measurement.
{"property": "XPS core-level shifts at a defect", "host": "monoclinic ZrO₂", "formula": "ZrO2", "space_group": "P2_1/c", "defect": "S on a site of O", "symbol": "S_O(+2)", "charge": 2, "series": ["Core-level shifts of S in monoclinic ZrO₂", "Core-level shifts of the host's atoms around a guest on a site of O in monoclinic ZrO₂"], "method": "Every value is calculated by DFT, and not measured, in the plane-wave PAW program VASP 6.6.1. The cell has 144 sites, on a lattice from r²SCAN in our DFT code, with one mean-value k-point, a cutoff of 410 eV and the PAW files O, S_GW and Zr_sv. The start is the lowest state of this charge in an earlier search of many sites, shapes and spins, in r²SCAN and HSE06. Its relaxation is in the meta-GGA r²SCAN, as a closed shell. That state's bonds, charges and core levels are used to choose at most three atoms, within 5.5 Å of the defect. On that structure, r²SCAN, the screened hybrid HSE06 and the GGA PBEsol give each one's binding energy as the difference of two total energies (ΔSCF), without and with a whole core hole. Its electron leaves the cell, the valence electrons relax, and the atoms and the other core electrons are held. The hole has no spin, and there is no spin–orbit coupling. Such an energy holds a constant of the PAW file, so only its shift is given, from a reference in the same supercell. Our own code aligns each cell with the perfect one by its far atoms' core levels, and takes out the potential of a charged defect's images, as Kumagai and Oba's point charges (Phys. Rev. B 89, 195205) in the crystal's calculated static permittivity. Bader charges are from critic2, with the smooth valence density summed in the whole density's basins, so they can differ from all-electron ones. The warm-ups start from neutral atoms' density, which in a charged cell draws a harmless warning from VASP's mixer (BRMIX).", "definitions": "A positive shift is to a higher binding energy. It's that between two peaks of one sample, with one Fermi level, in the limit of few defects. A defect that moves the Fermi level also moves all the peaks together, which isn't counted. A charged defect's own potential is counted, with no screening by free carriers or by a nearby defect of the other sign. The initial-state part is from the Kohn–Sham core level in the ground state, and the screening part is the rest, which is negative where the electrons screen the hole better than at the reference. The final state is the one that an SCF with a closed shell reached, and there are no satellites, widths or intensities. Few atoms lie beside a dilute defect, so a shift doesn't show that its peak could be seen. A small v is a vacancy.", "lab_check": "This method missed its lab check, whose mark was a mean miss of 25%. On 36 shifts of a host's atom with one or two known bonds changed, r²SCAN's mean miss was 0.63 eV, or 56% of the measured shifts' mean size (59% in HSE06 and 52% in PBEsol). Of the 34 that were measured at 0.3 eV or more, it gave 33 the right sign and 1 almost no shift, but it gave the smaller shift of Si–H in silicon the wrong sign. All are lines of O, C, Si, Ge or As, so no metal's line was checked, and none was measured at a lone defect in a bulk crystal. They are of the same bond at a surface, at an interface or in a film, where its strain, screening and charge differ. Our shift was too large in 13 of the 14 where our defect was charged (mostly O–H), and too small in 15 of the 22 where it was neutral. On 6 shifts between two forms of a guest, mostly in heavily doped or implanted samples, r²SCAN's mean miss was 2.55 eV (89%), with every sign right. Most of that miss is from two shifts in SiO₂ between forms of opposite charge, which it made about 2.5 times too large.", "known_error": "In our tests in r²SCAN, a cell about twice as large moved 35 shifts at 16 charged defects by a mean 0.02 eV (1.5% of their mean size) and at most 0.08, and 12 shifts at 6 neutral ones by a mean 0.04 eV (6%) and at most 0.15, at a deep defect in silicon. A cutoff of 600 eV with harder PAW files for the light elements moved 20 shifts by a mean 0.01 eV (0.7%). Like atoms' core levels in the perfect cells differ by up to 0.04 eV, and mostly by under 0.01, so a shift of under 0.1 eV means little. Searching 47 defects again, with three times the random moves, found a state that was over 0.1 eV lower at 5 of their 154 stable charges (3%), all in oxides.", "notes": ["In our tests on a few gas molecules, the frozen core of this PAW file for S made S 2p shifts about 6% larger than all-electron ΔSCF's in PySCF."], "lines": [{"line": "S 2p", "atom": "S1", "which": "the defect's own S", "neighbours_in_r²SCAN": "1 O at 1.70 Å and 4 Zr at 2.52 to 3.33 Å", "Bader_charge_in_r²SCAN_e": -0.11, "against": "the line of S_O(0) in the same crystal", "shift_eV": {"r²SCAN": 3.04, "HSE06": 3.19, "PBEsol": 2.87}, "agreement_between_methods": "The three methods agree on the sign. They span 0.32 eV, or 11% of their mean size.", "parts_in_r²SCAN_eV": {"initial_state": 2.92, "screening": 0.12}, "alignment_and_images_included_in_r²SCAN_eV": 0.33, "reference_sites_in_r²SCAN": [{"neighbours": "5 Zr at 2.40 to 3.20 Å and 8 O at 2.70 to 3.03 Å", "Bader_charge_e": -1.11}]}, {"line": "Zr 3d", "atom": "Zr4", "which": "the Zr whose bonds the defect changes most, or one of several such, which is on or near a site of its own, 2.3 Å from the nearest part of the defect", "neighbours_in_r²SCAN": "6 O at 2.04 to 2.28 Å and 1 S at 2.52 Å", "Bader_charge_in_r²SCAN_e": 2.56, "against": "the line of Zr in the perfect crystal", "shift_eV": {"r²SCAN": 0.23, "HSE06": 0.26, "PBEsol": 0.21}, "agreement_between_methods": "The three methods agree on the sign. They span 0.05 eV, or 21% of their mean size.", "parts_in_r²SCAN_eV": {"initial_state": 0.42, "screening": -0.19}, "alignment_and_images_included_in_r²SCAN_eV": 0.39, "reference_sites_in_r²SCAN": [{"neighbours": "7 O at 2.05 to 2.27 Å", "Bader_charge_e": 2.66}]}, {"line": "O 1s", "atom": "O2", "which": "the O whose bonds the defect changes most, or one of several such, which is on or near a site of its own, 1.7 Å from the nearest part of the defect", "neighbours_in_r²SCAN": "1 S at 1.70 Å and 3 Zr at 2.18 to 2.28 Å", "Bader_charge_in_r²SCAN_e": -1.19, "against": "the line of O on the same kind of site in the perfect crystal", "shift_eV": {"r²SCAN": 2.52, "HSE06": 2.62, "PBEsol": 2.38}, "shift_from_the_mean_line_of_all_its_sites_eV": {"r²SCAN": 2.29, "HSE06": 2.37, "PBEsol": 2.15}, "agreement_between_methods": "The three methods agree on the sign. They span 0.24 eV, or 10% of their mean size.", "parts_in_r²SCAN_eV": {"initial_state": 2.58, "screening": -0.06}, "alignment_and_images_included_in_r²SCAN_eV": 0.39, "reference_sites_in_r²SCAN": [{"share": 0.5, "neighbours": "4 Zr at 2.15 to 2.27 Å", "Bader_charge_e": -1.36, "shift_from_the_mean_eV": 0.22}, {"is_this_atom's": true, "share": 0.5, "neighbours": "3 Zr at 2.05 to 2.16 Å", "Bader_charge_e": -1.3, "shift_from_the_mean_eV": -0.22}]}], "structure_in_r²SCAN": {"shape": "One S lies between the sites, with 1 O at 1.70 Å and 3 Zr at 2.52 to 2.60 Å. A 3-fold site of O is empty, 1.38 Å from the S. The empty site of O is of kind 2 of 2, which has 3 Zr at 2.05 to 2.16 Å in the perfect crystal.", "largest_force_eV_per_Å": 0.04, "triplet_above_the_closed_shell_at_this_structure_and_k_point_eV": 2.82, "nearest_and_most_shifted_atoms": {"columns": "atom, x, y and z (Å from the defect's middle), Bader charge (e), and initial-state shift (eV; O 1s, S 2p and Zr 3d) from its own site in the perfect crystal, or for one of the defect's own atoms from its reference", "rows": ["S1 0.099 0.200 -0.652 -0.11 +2.92", "O2 0.230 -0.997 -1.859 -1.19 +2.58", "Zr3 0.699 0.523 2.660 +2.63 +0.46", "Zr4 1.246 -1.959 -0.056 +2.56 +0.42", "Zr5 -2.108 0.961 0.336 +2.58 +0.34", "O6 2.054 -0.718 1.558 -1.37 +0.60", "O7 -1.068 1.449 2.144 -1.31 +0.51", "O8 -0.766 2.541 -0.264 -1.27 +0.29", "Zr9 1.607 0.562 -2.735 +2.63 +0.47", "O10 -0.506 -1.046 3.192 -1.31 +0.37", "O11 -0.164 1.621 -3.017 -1.29 +0.33", "O12 2.707 -0.650 -1.094 -1.35 +0.30", "O13 -0.636 -2.758 -0.294 -1.31 +0.48", "O14 -2.575 -0.605 -1.042 -1.34 +0.42", "O15 1.693 1.969 1.316 -1.36 +0.41", "O16 2.268 2.014 -1.307 -1.35 +0.25", "O17 -3.042 1.959 -1.277 -1.34 +0.50", "O18 1.813 -3.298 1.369 -1.34 +0.54", "O19 2.199 -3.308 -1.290 -1.34 +0.65", "O20 -3.498 2.074 1.387 -1.34 +0.52", "O21 1.332 1.949 3.986 -1.34 +0.52"]}, "references": {"S_O(0)": "One S lies 0.74 Å from a 3-fold site of O, with 4 Zr at 2.40 to 3.04 Å and 8 O at 2.70 to 3.03 Å. The site of O that holds S is of kind 2 of 2, which has 3 Zr at 2.05 to 2.16 Å in the perfect crystal."}, "primitive_cell_Å": ["5.1534 0.0000 -0.0098", "0.0000 5.2249 0.0000", "-0.8617 0.0000 5.2606"], "supercell_matrix": [[-1, -2, -1], [1, -2, 1], [-2, 1, 1]], "nearest_image_Å": 12.5}, "run_times": ["r²SCAN relaxation in VASP, with core levels and a triplet's single point, 2 runs (144 atoms): 1,142 to 1,259 s each on 16 vCPUs (AMD EPYC).", "r²SCAN relaxation of the perfect cell in VASP, with core levels and Bader charges (144 atoms): 405 s on 16 vCPUs (AMD EPYC).", "r²SCAN single point in VASP, and its Bader charges in critic2, 3 runs (144 atoms): 299 to 328 s each on 16 vCPUs (AMD EPYC).", "r²SCAN single points without a core hole and with each, in VASP, from a semilocal warm-up, 4 runs (144 atoms): 340 to 786 s each on 16 vCPUs (AMD EPYC).", "HSE06 single point without a core hole, in VASP, from a semilocal warm-up, 3 runs (144 atoms): 941 to 1,499 s each on 16 vCPUs (AMD EPYC).", "HSE06 single point with a core hole, in VASP, from a semilocal warm-up, 7 runs (144 atoms): 784 to 1,271 s each on 16 vCPUs (AMD EPYC, Intel Xeon).", "PBEsol single points without a core hole and with each, in VASP, from a semilocal warm-up, 4 runs (144 atoms): 181 to 523 s each on 16 vCPUs (AMD EPYC, Intel Xeon).", "PBEsol single point without a core hole, in VASP, from a semilocal warm-up (144 atoms): 140 s on 16 vCPUs (AMD EPYC)."]}